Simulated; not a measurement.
{"formula": "BeO", "crystal": "BeO", "space_group": "P6_3mc", "property": "how much a point defect lowers the lattice thermal conductivity", "of": {"defect": "Li on Be's site", "site": "2b (0.3333, 0.6667, 0.0001)", "charge": -1, "unpaired_electrons": 0, "guest's_distance_from_that_site_in_r²SCAN_Å": 0.01, "masses_amu": {"Li": 6.9, "Be": 9.0}, "1e20_per_cm3_as_percent_of_the_atoms": 0.069}, "series": ["Defects on Be's site in BeO, at a charge of −1, as scatterers of heat", "Li on Be's site in BeO, at each charge, as a scatterer of heat", "Li on Be's site in different crystals, at a charge of −1, as a scatterer of heat"], "method": {"programs": "VASP 6.6.1 for the forces, phono3py 4.13 for three-phonon scattering and the Boltzmann equation, FourPhonon 1.3 for four-phonon scattering, and our own scripts for the sum over the three lowest branches, isotope scattering (by Tamura's formula), relaxations, force constants and T-matrix", "steps": ["The defect's spin and starting structure were taken from a separate search of ours in VASP, among several structures. By that search's energies in r²SCAN, set against HSE06's band edges, this is its stable charge for Fermi levels from 1.85 to 9.56 eV above the valence-band top, in a gap of 9.56 eV.", "It was relaxed in r²SCAN in supercells of 72 and 192 sites, and from r²SCAN's structure in HSE06 and in PBEsol in 72, each at that method's own lattice constants, in a uniform background charge. Since one k-point can distort a defect in the small supercell, r²SCAN relaxed it there with 3 symmetric ones, and the force that one alone then leaves was taken out of the other two methods' relaxations. Its distances and stretching constants are given for the large supercell in r²SCAN, and for the small one in the other two.", "In each of those, force constants were calculated for the guest and its first neighbours, and for any far-moved or spin-bearing atoms and their neighbours, by moves of ±0.02 Å, with symmetry used for equivalent atoms. In r²SCAN's small supercell that was done for the nearest 18 atoms, out to about the second neighbours, and every method takes the outer ones' part from there. HSE06 and PBEsol take the change from the small supercell to the large one from r²SCAN. Further out, to about 7 Å, the change in the force constants comes from the defect's strain and the pure crystal's third-order constants.", "Each phonon's rate of scattering is the T-matrix's, which holds to all orders for one defect in an endless crystal (after Mingo and others, 2010). It's averaged over the defect's orientations, multiplied by the concentration, and added to the phonon's other rates. A rate that is given for a frequency is a weighted mean over the phonons within about 12% of it, each scaled to it as the fourth power (or within about 20% and as the square, for the pure crystal's). So near a sharp resonance it can be far from the rate at that very frequency. Mass and bonds interfere, so their separate parts don't add up to the whole. A resonance here is a frequency at which one scattering channel's phase shift rises through an odd multiple of π/2, where that channel scatters as strongly as it can. It may be sharp or very broad, and is counted only if the shift goes on by at least 0.1π before it falls back. The shifts are found with the crystal's spectrum smoothed over about 0.2% of its highest frequency, so a resonance that needs a sharper feature of that spectrum, such as a flat band's edge, isn't counted. In 200 tests on coarser grids of frequencies and wavevectors, 96% gave the same result within 3%. In the others the lowest resonance moved by up to 60%, or was found on only one grid.", "The pure crystal was relaxed in each method, at 0 K and with no thermal expansion. HSE06's was relaxed in r²SCAN with the hybrid's change in the forces and stress added, as found in a supercell of 72 atoms.", "Its harmonic force constants come from moving each atom by ±0.02 Å, in r²SCAN in a supercell of 192 atoms. HSE06's and PBEsol's are those, plus the method's own difference from r²SCAN in 72 atoms. Each supercell has one k-point, away from Γ, and a cutoff of 420 eV. The dipoles' long-range part has VASP's Born charges in PBEsol, and the electronic permittivity in r²SCAN from our DFT code. It's multiplied by 0.97 in HSE06 and 0.87 in PBEsol, as fitted to their distant force constants.", "Its third- and fourth-order constants were fitted to the forces in small, randomly shaken supercells, in r²SCAN and in PBEsol. HSE06 has no fit of its own. It takes r²SCAN's, with the third order multiplied by 1.06, the ratio of the two methods' cubic forces in one shaken supercell.", "The conductivity is the lattice's alone, with three-phonon, four-phonon and natural isotope scattering, and is a mean over directions unless one is named. Relaxation times were summed over a mesh of 10,625 wavevectors, except in the three lowest branches, which our own script summed over 6,000 distinct ones that crowd towards Γ. There the three- and four-phonon rates are interpolated, with the three-phonon ones near Γ calculated on meshes two and four times as fine. For longer waves than were calculated, both are taken to fall as the square of the frequency. What the full solution of the Boltzmann equation adds to the relaxation times' result was taken from a mesh of 2,025 wavevectors, and the tunnelling between branches was added."], "known_error": "This method missed our pass mark against measurements at 300 K. For 11 impurities that give few free carriers, r²SCAN's added thermal resistivity is typically off by a factor of 1.6, either way, where the mark was 1.5. The worst three are off by 2.5 to 3, and the conductivity itself typically by 22%. Of 21 pairs of their samples that differ clearly, 15 are in the right order. A twelfth impurity gave no result. No oxide is in that check. It's much worse for dopants that give free carriers. For five in Si, 3C-SiC and GaN, the measured added resistivity is typically four times r²SCAN's, and can be far more, probably because the carriers' own scattering is left out. So these values aren't those of a crystal with that many free carriers. The change in the force constants is cut off beyond the nearest atoms, in every method alike. Against r²SCAN's own forces for a frozen sound wave, on ten dopants, that put the bonds' part of the scattering off by about 10% in the middle of the acoustic band, and by a typical factor of 1.5 (2.7 at worst) at the lowest frequencies tested, either way. Against published calculations of 12 defects, r²SCAN's added resistivity is within 40% for nine. For three shallow dopants it's about two to four times smaller than theirs, which we haven't explained."}, "results": {"r²SCAN": {"mean_conductivity_at_300_K_without_free_carriers_W_per_m_K": {"pure": 348, "1e17 per cm³": 348, "1e18 per cm³": 346, "1e19 per cm³": 327, "1e20 per cm³": 228, "1e21 per cm³": 95.8}, "defects_per_cm3_that_lower_it_by": {"a tenth": 1.8e+19, "half": 2.3e+20}, "with_1e20_defects_per_cm3": {"fall_at_300_K_percent": 34, "added_thermal_resistivity_at_300_K_m_K_per_kW": 1.5, "conductivity_at_300_K_with_part_of_the_scattering_W_per_m_K": {"the change of mass alone": 345, "the change of the bonds alone": 220}, "other_conductivities_W_per_m_K": {"across c, at 300 K": {"pure": 346, "with_defects": 226}, "along c, at 300 K": {"pure": 353, "with_defects": 233}, "at 200 K": {"pure": 692, "with_defects": 367}, "at 400 K": {"pure": 228, "with_defects": 170}, "at 600 K": {"pure": 131, "with_defects": 111}, "with boundaries that limit free paths to 20 nm, at 300 K": {"pure": 55.0, "with_defects": 47.5}, "with boundaries that limit free paths to 100 nm, at 300 K": {"pure": 155, "with_defects": 112}, "with boundaries that limit free paths to 1000 nm, at 300 K": {"pure": 291, "with_defects": 188}}, "below_which_half_of_the_heat_is_carried_by_relaxation_times_at_300_K": {"frequency_THz": {"pure": 11}, "free_path_nm": {"pure": 87}}, "mean_scattering_rates_of_phonons_at_300_K_per_ns": {"3 THz": {"by_the_defects": 0.28, "by_their_mass_alone": 0.0025, "by_their_bonds_alone": 0.28, "in_the_pure_crystal": 11}, "4 THz": {"by_the_defects": 0.96, "by_their_mass_alone": 0.0078, "by_their_bonds_alone": 0.98, "in_the_pure_crystal": 22}, "6 THz": {"by_the_defects": 6.3, "by_their_mass_alone": 0.041, "by_their_bonds_alone": 7.0, "in_the_pure_crystal": 56}, "8 THz": {"by_the_defects": 34, "by_their_mass_alone": 0.14, "by_their_bonds_alone": 44, "in_the_pure_crystal": 85}, "12 THz": {"by_the_defects": 67, "by_their_mass_alone": 1.1, "by_their_bonds_alone": 70, "in_the_pure_crystal": 73}, "16 THz": {"by_the_defects": 55, "by_their_mass_alone": 1.1, "by_their_bonds_alone": 66, "in_the_pure_crystal": 89}}}, "lowest_resonance": {"frequency_THz": 19}, "the_guest's_neighbours": [{"to": "3 O", "distance_Å": 1.8, "stretching_constant_eV_per_Å2": 5.2}, {"to": "1 O", "distance_Å": 1.82, "stretching_constant_eV_per_Å2": 4.5}], "Be's_neighbours_in_the_pure_crystal": [{"to": "3 O", "distance_Å": 1.64, "stretching_constant_eV_per_Å2": 5.0}, {"to": "1 O", "distance_Å": 1.65, "stretching_constant_eV_per_Å2": 4.6}], "principal_stiffnesses_against_moving_that_atom_alone_eV_per_Å2": {"Li": [9.4, 10.9, 10.9], "Be in the pure crystal": [15.8, 16.9, 16.9]}}, "HSE06": {"mean_conductivity_at_300_K_without_free_carriers_W_per_m_K": {"pure": 377, "1e17 per cm³": 377, "1e18 per cm³": 375, "1e19 per cm³": 354, "1e20 per cm³": 244, "1e21 per cm³": 101}, "defects_per_cm3_that_lower_it_by": {"a tenth": 1.7e+19, "half": 2.2e+20}, "with_1e20_defects_per_cm3": {"fall_at_300_K_percent": 35, "added_thermal_resistivity_at_300_K_m_K_per_kW": 1.4, "conductivity_at_300_K_with_part_of_the_scattering_W_per_m_K": {"the change of mass alone": 374, "the change of the bonds alone": 234}, "other_conductivities_W_per_m_K": {"across c, at 300 K": {"pure": 374, "with_defects": 241}, "along c, at 300 K": {"pure": 385, "with_defects": 251}, "at 200 K": {"pure": 749, "with_defects": 393}, "at 400 K": {"pure": 249, "with_defects": 183}, "at 600 K": {"pure": 146, "with_defects": 121}, "with boundaries that limit free paths to 20 nm, at 300 K": {"pure": 56.8, "with_defects": 49.0}, "with boundaries that limit free paths to 100 nm, at 300 K": {"pure": 162, "with_defects": 117}, "with boundaries that limit free paths to 1000 nm, at 300 K": {"pure": 312, "with_defects": 199}}, "below_which_half_of_the_heat_is_carried_by_relaxation_times_at_300_K": {"frequency_THz": {"pure": 11}, "free_path_nm": {"pure": 92}}, "mean_scattering_rates_of_phonons_at_300_K_per_ns": {"3 THz": {"by_the_defects": 0.29, "by_their_mass_alone": 0.0024, "by_their_bonds_alone": 0.29, "in_the_pure_crystal": 12}, "4 THz": {"by_the_defects": 0.97, "by_their_mass_alone": 0.0076, "by_their_bonds_alone": 1.0, "in_the_pure_crystal": 22}, "6 THz": {"by_the_defects": 6.4, "by_their_mass_alone": 0.039, "by_their_bonds_alone": 7.1, "in_the_pure_crystal": 51}, "8 THz": {"by_the_defects": 35, "by_their_mass_alone": 0.13, "by_their_bonds_alone": 45, "in_the_pure_crystal": 75}, "12 THz": {"by_the_defects": 68, "by_their_mass_alone": 1.1, "by_their_bonds_alone": 71, "in_the_pure_crystal": 73}, "16 THz": {"by_the_defects": 55, "by_their_mass_alone": 1.1, "by_their_bonds_alone": 66, "in_the_pure_crystal": 85}}}, "lowest_resonance": "none up to 20 THz, below which over 90% of the pure crystal's heat is carried", "the_guest's_neighbours": [{"to": "3 O", "distance_Å": 1.79, "stretching_constant_eV_per_Å2": 5.5}, {"to": "1 O", "distance_Å": 1.81, "stretching_constant_eV_per_Å2": 4.6}], "Be's_neighbours_in_the_pure_crystal": [{"to": "3 O", "distance_Å": 1.64, "stretching_constant_eV_per_Å2": 5.5}, {"to": "1 O", "distance_Å": 1.65, "stretching_constant_eV_per_Å2": 5.1}], "principal_stiffnesses_against_moving_that_atom_alone_eV_per_Å2": {"Li": [9.4, 10.8, 10.8], "Be in the pure crystal": [16.7, 17.8, 17.8]}}, "PBEsol": {"mean_conductivity_at_300_K_without_free_carriers_W_per_m_K": {"pure": 366, "1e17 per cm³": 366, "1e18 per cm³": 364, "1e19 per cm³": 345, "1e20 per cm³": 241, "1e21 per cm³": 101}, "defects_per_cm3_that_lower_it_by": {"a tenth": 1.8e+19, "half": 2.3e+20}, "with_1e20_defects_per_cm3": {"fall_at_300_K_percent": 34, "added_thermal_resistivity_at_300_K_m_K_per_kW": 1.4, "conductivity_at_300_K_with_part_of_the_scattering_W_per_m_K": {"the change of mass alone": 363, "the change of the bonds alone": 231}, "other_conductivities_W_per_m_K": {"across c, at 300 K": {"pure": 362, "with_defects": 237}, "along c, at 300 K": {"pure": 376, "with_defects": 248}, "at 200 K": {"pure": 738, "with_defects": 391}, "at 400 K": {"pure": 241, "with_defects": 179}, "at 600 K": {"pure": 140, "with_defects": 117}, "with boundaries that limit free paths to 20 nm, at 300 K": {"pure": 55.7, "with_defects": 48.1}, "with boundaries that limit free paths to 100 nm, at 300 K": {"pure": 158, "with_defects": 114}, "with boundaries that limit free paths to 1000 nm, at 300 K": {"pure": 301, "with_defects": 193}}, "below_which_half_of_the_heat_is_carried_by_relaxation_times_at_300_K": {"frequency_THz": {"pure": 10}, "free_path_nm": {"pure": 91}}, "mean_scattering_rates_of_phonons_at_300_K_per_ns": {"3 THz": {"by_the_defects": 0.32, "by_their_mass_alone": 0.0027, "by_their_bonds_alone": 0.33, "in_the_pure_crystal": 12}, "4 THz": {"by_the_defects": 1.1, "by_their_mass_alone": 0.0086, "by_their_bonds_alone": 1.2, "in_the_pure_crystal": 22}, "6 THz": {"by_the_defects": 7.8, "by_their_mass_alone": 0.044, "by_their_bonds_alone": 8.9, "in_the_pure_crystal": 49}, "8 THz": {"by_the_defects": 47, "by_their_mass_alone": 0.15, "by_their_bonds_alone": 62, "in_the_pure_crystal": 70}, "12 THz": {"by_the_defects": 62, "by_their_mass_alone": 1.1, "by_their_bonds_alone": 66, "in_the_pure_crystal": 74}, "16 THz": {"by_the_defects": 53, "by_their_mass_alone": 0.98, "by_their_bonds_alone": 65, "in_the_pure_crystal": 94}}}, "lowest_resonance": "none up to 19 THz, below which over 90% of the pure crystal's heat is carried", "the_guest's_neighbours": [{"to": "3 O", "distance_Å": 1.79, "stretching_constant_eV_per_Å2": 5.3}, {"to": "1 O", "distance_Å": 1.82, "stretching_constant_eV_per_Å2": 4.5}], "Be's_neighbours_in_the_pure_crystal": [{"to": "3 O", "distance_Å": 1.65, "stretching_constant_eV_per_Å2": 5.6}, {"to": "1 O", "distance_Å": 1.65, "stretching_constant_eV_per_Å2": 5.1}], "principal_stiffnesses_against_moving_that_atom_alone_eV_per_Å2": {"Li": [9.0, 10.3, 10.3], "Be in the pure crystal": [16.0, 17.0, 17.0]}}}, "agreement": "At 300 K, 1e20 of these defects per cm³ lower the mean conductivity by 34% in r²SCAN, 35% in HSE06 and 34% in PBEsol. So the methods agree closely on the added resistivity, whose largest value is 1.06 times the smallest. Beside that of the Be that it replaces, the guest's mean stiffness is 37% lower in r²SCAN, 41% lower in HSE06 and 41% lower in PBEsol. In every method the change of the bonds alone scatters more than that of mass. The lowest resonance is at 19 THz in r²SCAN, but HSE06 and PBEsol have none in the range that was searched.", "structure": {"host": {"cell_in_Å": {"r²SCAN": {"a": 2.693, "c": 4.374}, "HSE06": {"a": 2.684, "c": 4.36}, "PBEsol": {"a": 2.694, "c": 4.376}}, "sites_in_r²SCAN": [["Be", "2b", 0.3333, 0.6667, 0.0001], ["O", "2b", 0.3333, 0.6667, 0.3779]], "starting_structure": "a measured one from the Crystallography Open Database"}, "the_guest's_place_in_r²SCAN_as_fractions_of_the_cell": [0.333, 0.667, 0.997], "nearby_atoms_in_r²SCAN_in_Å_from_the_guest_with_x_along_a_and_y_in_the_plane_of_a_and_b": [["Li", 0.0, 0.0, 0.0], ["O", 1.48, -0.86, -0.57], ["O", -1.48, -0.86, -0.57], ["O", 0.0, 1.71, -0.57], ["O", 0.0, 0.0, 1.82], ["Be", 1.36, -0.79, -2.15], ["Be", 0.0, 1.57, -2.15], ["Be", -1.36, -0.79, -2.15], ["Be", 1.33, -0.77, 2.21], ["O", 0.0, 0.0, -2.69], ["Be", -1.33, 2.34, 0.0], ["Be", 0.0, 1.54, 2.21], ["Be", 1.36, -2.32, 0.0], ["Be", 2.69, -0.02, 0.0], ["Be", 1.33, 2.34, 0.0], ["Be", -2.69, -0.02, 0.0], ["Be", -1.33, -0.77, 2.21], ["Be", -1.36, -2.32, 0.0]]}, "notes": {"on all the methods": ["These values are for this defect alone, spread at random, with no clusters or precipitates. The higher concentrations may be far more than the crystal can dissolve.", "A charged defect comes with free carriers or with other defects that balance its charge, and their own scattering is left out, as is any heat that carriers conduct. For a shallow dopant, the free carriers can scatter more than the dopant does.", "The charge's pull on the ions is included only within the supercell. In 16 tests in r²SCAN, carrying it on to 11 Å by Coulomb's law typically raised the added resistivity by about 10% (from −4 to +21%), so it's probably a little low here, unless other charges screen that pull. The rates at the lowest frequencies typically rose by half, and at most nearly threefold, while some others fell. In 56 more tests it moved the lowest resonance by over 10% in about a tenth, and at most by a factor of two.", "Spin–orbit coupling is left out.", "In r²SCAN, the added resistivity at 1e20 per cm³ changes by 0.89% without the finest mesh of wavevectors, by relaxation times, and by 2% if the second neighbours' own force constants come from the strain alone.", "The pure crystal's own force constants and scattering rates were calculated once beforehand, in 112 core-hours, which the runs below leave out.", "VASP prints its BRMIX warning once in a charged cell's first, rough run, since that starts from neutral atoms' density. That one is harmless."]}, "run_times": ["r²SCAN relaxation in VASP (72 atoms): 245 s on 32 vCPUs (AMD EPYC).", "r²SCAN relaxation in VASP, 2 runs (72 to 192 atoms): 44 to 568 s each on 16 vCPUs (AMD EPYC).", "r²SCAN force constants in VASP, 3 runs (72 to 192 atoms): 781 to 2,295 s each on 16 vCPUs (AMD EPYC, Intel Xeon).", "the change in the force constants, and the supercell's stability, 4 runs: 2 to 3 s each on 4 vCPUs (AMD EPYC, Intel Xeon).", "the T-matrix, and the Boltzmann equation in phono3py, 3 runs: 172 to 227 s each on 16 vCPUs (AMD EPYC).", "the scattering's phase shifts, for any resonances, 3 runs: 71 to 80 s each on 16 vCPUs (AMD EPYC, Intel Xeon).", "HSE06 relaxation in VASP (72 atoms): 204 s on 16 vCPUs (AMD EPYC).", "HSE06 force constants in VASP (72 atoms): 1,195 s on 16 vCPUs (Intel Xeon).", "PBEsol relaxation in VASP (72 atoms): 59 s on 16 vCPUs (AMD EPYC).", "PBEsol force constants in VASP (72 atoms): 180 s on 16 vCPUs (AMD EPYC)."]}